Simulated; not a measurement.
{"formula": "Gd3MnB7", "space_group": "Cmcm", "property": "magnetic ground state among collinear orders", "method": {"name": "r²SCAN", "program": "dft", "known_error": "On metals of V to Ni other than oxides and halides in our tests, it told rightly whether a magnet has a net moment or is an antiferromagnet in 82 of 96, made strong magnets' net moments 14% too large on average, and gave moments to 13 of 22 that have no magnetic order. Its competing phases and elements may have used one too. Put on one zero, their energies agreed within 0.13 meV per atom in nine of ten, but about one magnetic run in fifty ended in another state."}, "notes": ["The moments are spins alone, and a site's is that within a sphere whose radius is about 0.4 of its atom's shortest bond.", "A label such as Gd1 counts that element's sites, in the structure's order.", "The polarisation is averaged over about 0.1 eV.", "Moments that are too large can reverse the polarisation's sign, as they do in iron.", "In our tests r²SCAN made most magnetic metals' net moments too large, a few by over half. A weak moment can be several times too large, and even a large one may not be real."], "caution": "Some of these results are doubtful; see the notes after them.", "structure": {"cell": {"a": 3.424, "b": 16.007, "c": 9.43}, "sites": [["Gd", "4c", 0, 0.244, 0.25], ["Gd", "8f", 0, 0.1049, 0.5621], ["Mn", "4c", 0, 0.0554, 0.25], ["B", "4c", 0, 0.4633, 0.25], ["B", "8f", 0, 0.2733, 0.5301], ["B", "8f", 0, 0.3689, 0.6527], ["B", "8f", 0, 0.4769, 0.5989]], "relaxed_in": "r²SCAN", "starting_structure": "a calculated one from the Materials Project"}, "values": {"magnetic_order": "ferrimagnetic", "kind_of_order_is_decided_in_this_method": true, "net_moment_μB_per_formula_unit": 20.71, "magnetisation_T": 1.87, "site_moments_μB": {"Gd1": 7.1, "Gd2": 7.07, "Mn": -1.8}, "spin_polarisation_at_fermi_level_percent": 16, "list_of_orders": [{"order": "the ground state's order (spins opposed in none of the Mn–Mn pairs at 3.42 Å, none at 5.04 Å, none of the Gd1–Gd2 pairs at 3.44 Å, none at 3.70 Å and all of the Gd1–Mn pairs at 3.05 Å)", "energy_meV_per_magnetic_atom": -51}, {"order": "spins opposed in none of the Mn–Mn pairs at 3.42 Å, none at 5.04 Å, none of the Gd1–Gd2 pairs at 3.44 Å, all at 3.70 Å and none of the Gd1–Mn pairs at 3.05 Å", "energy_meV_per_magnetic_atom": -44}, {"order": "spins opposed in none of the Mn–Mn pairs at 3.42 Å, none at 5.04 Å, half of the Gd1–Gd2 pairs at 3.44 Å, half at 3.70 Å and half of the Gd1–Mn pairs at 3.05 Å", "energy_meV_per_magnetic_atom": -33}, {"order": "parallel spins", "energy_meV_per_magnetic_atom": 0}, {"order": "spins opposed in all of the Mn–Mn pairs at 3.42 Å, none at 5.04 Å, half of the Gd1–Gd2 pairs at 3.44 Å, none at 3.70 Å and all of the Gd1–Mn pairs at 3.05 Å", "energy_meV_per_magnetic_atom": 22}]}, "ground_state": {"method": "r²SCAN", "program": "dft", "energy_above_hull_meV_per_atom": 13}, "notes_on_the_results": {"notes": ["By their coarse meshes of k-points, the list's energies can be several meV off.", "Spins are opposed in all of the Gd1–Mn pairs at 3.02 Å and in all of the Gd2–Mn pairs at 3.05 Å.", "This is the lowest state found from 67 collinear starts. The list's distances and energies, per Gd or Mn atom, are from rougher runs with fewer k-points, on the structure relaxed from parallel spins. With the two compared states relaxed and with the full k-points, this state lies 53 meV per Gd or Mn atom below parallel spins. The list leaves out further states, from −31 up."]}}